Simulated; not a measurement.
{"formula": "Ti5CuBi3", "space_group": "P6_3/mcm", "property": "electric field gradients and quadrupole couplings", "method": {"name": "r²SCAN", "program": "dft", "known_error": "In our tests on 74 crystals, 83 quadrupole couplings of various elements lay typically 10% from the measured ones, and within 25% four times in five, though small ones can be far off."}, "notes": ["The gradients are for atoms at rest. Vzz is the tensor's principal value of largest size. A coupling is the size of eQVzz/h, for the isotope's tabulated quadrupole moment Q (Stone, IAEA, INDC(NDS)-0833, 2021, and for Bi arXiv:2503.19488). A site's number counts its element's sites in the structure's order. The gradients are calculated with harder PAW data than usual, which can change the gradients at elements other than Bi by about a tenth.", "Spin–orbit coupling is left out, which can move the gradients at and beside Bi. In our tests it moved some heavy elements' by next to nothing, and Bi's in Bi₂Se₃ by over half."], "caution": "Some of these results are doubtful; see the notes after them.", "values": {"sites": {"Ti1": {"Vzz_1e21_V_per_m2": -3.21, "asymmetry": 0.0, "isotope": "49Ti", "quadrupole_coupling_size_MHz": 19.2, "highest_NQR_line_MHz": 4.11}, "Ti2": {"Vzz_1e21_V_per_m2": -1.54, "asymmetry": 0.54, "isotope": "49Ti", "quadrupole_coupling_size_MHz": 9.21, "highest_NQR_line_MHz": 1.91}, "Cu": {"Vzz_1e21_V_per_m2": -0.71, "asymmetry": 0.0, "isotope": "63Cu", "quadrupole_coupling_size_MHz": 3.79, "highest_NQR_line_MHz": 1.89}, "Bi": {"Vzz_1e21_V_per_m2": -15.2, "asymmetry": 0.59, "Vzz_axis": "at right angles to c", "isotope": "209Bi", "quadrupole_coupling_size_MHz": 155, "highest_NQR_line_MHz": 25.1}}}, "structure": {"cell": {"a": 8.339, "c": 5.584}, "sites": [["Ti", "4d", "1/3", "2/3", 0], ["Ti", "6g", 0.2623, 0, 0.25], ["Cu", "2b", 0, 0, 0], ["Bi", "6g", 0.6171, 0, 0.25]], "relaxed_in": "r²SCAN", "starting_structure": "a calculated one from the Materials Project"}, "ground_state": {"method": "r²SCAN", "program": "dft", "energy_above_hull_meV_per_atom": 16, "magnetic_order": "none"}, "notes_on_the_results": {"notes": ["By Löwdin's projections, Bi's p orbital along the axis of Vzz holds 1.31 electrons, and the two across it 1.25 each on average. These counts move charge from anions to cations, so they compare only between sites with like neighbours, and to about 0.03 electron. In our tests an imbalance of under 0.2 electron followed the gradient poorly.", "At Ti1, Ti2 and Cu, a coarser mesh of k-points may change the gradient by up to a quarter, or by 0.04 × 10²¹ V/m² where it is small."]}, "run_times": {"this_property": ["r²SCAN single point with electric field gradients (18 atoms, 768 k-points, 800 eV cutoff): 49 s on 16 vCPUs (AMD EPYC).", "r²SCAN single point with electric field gradients (18 atoms, 324 k-points, 800 eV cutoff): 2.4 min on 4 vCPUs (Intel Xeon).", "r²SCAN single point (18 atoms, 324 k-points): 76 s on 4 vCPUs (Intel Xeon).", "Together these used 28 vCPU-minutes."]}}